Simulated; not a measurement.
{"formula": "SrNb2O3(PO4)2", "space_group": "R-3m", "property": "lattice thermal conductivity", "of": {"temperature_K": 300}, "method": {"name": "harmonic phonons by finite displacements in r²SCAN", "program": "Our DFT code for the forces and phonopy 4.13 for the interpolation, with our own scripts for the force constants and sums", "known_error": "In our tests of r²SCAN, 11 of 136 crystals with a measured structure had an imaginary mode, and in 7 crystals whose lowest mode was at 20i to 73i cm⁻¹, VASP's lay within 9 cm⁻¹ of it."}, "notes": ["Wavevectors q are in the reciprocal axes of the conventional cell.", "The remaining notes are on the crystal's structure and ground state.", "The gap in r²SCAN is typically 20 to 30% too narrow, by our tests."], "caution": "Some of these results are doubtful; see the notes after them.", "structure": {"cell": {"a": 5.273, "c": 27.755}, "sites": [["Sr", "3a", 0, 0, 0], ["Nb", "6c", 0, 0, 0.127], ["P", "6c", 0, 0, 0.3934], ["O", "6c", 0, 0, 0.3394], ["O", "9d", 0.5, 0, 0.5], ["O", "18h", 0.1591, 0.8409, 0.5868]], "relaxed_in": "r²SCAN", "starting_structure": "a calculated one, made by putting other elements into a structure from the Materials Project or the Crystallography Open Database and relaxing it with the learned potential PET-OMat"}, "values": {"conductivity_W_per_m_K": null}, "ground_state": {"method": "r²SCAN", "program": "our DFT code", "energy_above_hull_meV_per_atom": 32, "magnetic_order": "none"}, "notes_on_the_results": {"notes": ["No conductivity was calculated, since the Boltzmann equation needs every phonon to be real.", "There are imaginary modes at 4 of the 4 wavevectors that were calculated. The lowest calculated mode is 110i cm⁻¹ at q = (0, 0, 3/2). It has 100% of its kinetic energy on O, and moves the atoms mostly perpendicular to c. O moves furthest. So the crystal would distort at 0 K, unless zero-point motion prevents it. Heat can make such a structure stable, which harmonic phonons can't show."]}, "run_times": {"this_property": ["Our DFT code, r²SCAN single point (16 atoms, 128 k-points): 6 s on 4 vCPUs (AMD EPYC).", "Our DFT code, r²SCAN single point, 54 runs: from 7 s (16 atoms, 128 k-points) to 25 s (32 atoms, 64 k-points) on 16 vCPUs, summing to 14 min.", "Our DFT code, r²SCAN DFPT permittivity and Born charges with their ground state (16 atoms, 64 k-points, further k-points of its own for the field's response): 21 s on 16 vCPUs (Intel Xeon).", "phonopy, phonon spectrum and thermal properties from given force constants (16 atoms): 9 s on 4 vCPUs (Intel Xeon).", "phonopy, phonon density of states from given force constants (16 atoms): 4 s on 4 vCPUs (Intel Xeon).", "Together these used 3.7 vCPU-hours."]}}